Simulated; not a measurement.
{"formula": "Ca2Pd4Ge3Sb", "space_group": "P-4m2", "property": "orbital make-up of the electronic states", "method": {"name": "r²SCAN, with Löwdin's projections of the states", "program": "our DFT code", "known_error": "In our tests on 61 crystals, our DFT code and VASP agreed within 0.05 eV on a centre and 1 point on a share nine times in ten, but another choice of orbitals often changes a share by 10 to 60% of itself, and typically moves a centre by 0.1 eV, or by 0.3 for an early metal's d and 0.7 for a metal's p."}, "notes": ["Our DFT code projects the states on free atoms' orbitals, made orthogonal by Löwdin's method, and our own script averages over energy, so counts and shares are approximate.", "A shell's centre is the mean energy of the middle 80% of its filled states, over all its element's atoms, and its marks are the means around their 10% and 90% points. Its count includes its share of the bonds, so a formally empty shell has one too.", "Energies are from the Fermi level, and states are counted down to −12 eV, or −17 for Ge 4s, Ge 4p, Sb 5s and Sb 5p. A shell may have gaps between its marks, so its centre is a mean and needn't be a level. Weight in a distant band can pull a mark far out, and the centre too.", "Densities of states are of both spins, and are converged to about 5%, except beside narrow peaks and in dips. Those at the Fermi level are averaged over about 0.1 eV, so beside a steep edge they take in its tail.", "The rest of the states lies in shells that aren't named, such as most elements' outer s, or in no orbital, as between the atoms. Most metals' empty p shells aren't projected on, so their neighbours' counts and shares take in part of that weight.", "The empty d shell of Ca is projected on for the shares, and not for the counts.", "The d shell of Ca is wide enough to take in part of the neighbours' states, so its weight at the Fermi level can be too high.", "These states are calculated without spin–orbit coupling, which would split Sb 5p."], "structure": {"cell": {"a": 4.37, "c": 10.364}, "sites": [["Ca", "2g", 0, 0.5, 0.2409], ["Pd", "1a", 0, 0, 0], ["Pd", "1b", 0.5, 0.5, 0], ["Pd", "2g", 0, 0.5, 0.645], ["Ge", "1c", 0.5, 0.5, 0.5], ["Ge", "2g", 0, 0.5, 0.8811], ["Sb", "1d", 0, 0, 0.5]], "relaxed_in": "r²SCAN", "starting_structure": "a calculated one from the Alexandria database"}, "values": {"filled_shells": {"Pd 4d": {"electrons_per_atom": 9.3, "centre_eV": -3.61, "lower_mark_eV": -5.1, "upper_mark_eV": -2.0}, "Ge 4s": {"electrons_per_atom": 1.6, "centre_eV": -8.75, "lower_mark_eV": -10.3, "upper_mark_eV": -2.4}, "Ge 4p": {"electrons_per_atom": 3.1, "centre_eV": -3.24, "lower_mark_eV": -5.6, "upper_mark_eV": -0.5}, "Sb 5s": {"electrons_per_atom": 1.6, "centre_eV": -9.83, "lower_mark_eV": -11.8, "upper_mark_eV": -2.9}, "Sb 5p": {"electrons_per_atom": 3.5, "centre_eV": -3.7, "lower_mark_eV": -7.0, "upper_mark_eV": -0.7}}, "states_at_the_fermi_level_per_eV_per_atom": 0.44, "mean_states_per_eV_per_atom_in_ranges_from_the_fermi_level": {"−1.5 to 0 eV": 0.46, "−0.3 to 0 eV": 0.43, "0 to 0.3 eV": 0.42, "0 to 1.5 eV": 0.38}, "shares_at_the_fermi_level_percent": {"Ge 4p": 37, "Pd 4d": 25, "Ca 3d": 15, "Sb 5p": 9, "Ge 4s": 5, "Sb 5s": 1, "the rest": 8}, "states_at_the_fermi_level_per_eV_per_atom_of_its_element": {"Ca 3d": 0.32, "Pd 4d": 0.28, "Ge 4s": 0.066, "Ge 4p": 0.54, "Sb 5s": 0.058, "Sb 5p": 0.39}}, "ground_state": {"method": "r²SCAN", "program": "our DFT code", "energy_above_hull_meV_per_atom": 59, "magnetic_order": "none"}, "notes_on_the_results": {"notes": ["Within 1.5 eV of the Fermi level the density of states, per eV and atom and averaged over about 0.1 eV, is highest (0.56) at −0.55 eV. Within 1.5 eV of the Fermi level it is lowest (0.29) at +1.45 eV."]}, "run_times": {"this_property": ["Our DFT code, r²SCAN single point with density of states, 2 runs (10 atoms, 256 k-points, 1,575-point k-mesh for the density of states): 30 to 31 s each on 16 vCPUs (AMD EPYC).", "Of these, the runs added for the analysis of the shells (methods run: r²SCAN) used 8.0 vCPU-minutes.", "Of these, the runs added for the analysis of the Fermi level (methods run: r²SCAN) used 8.3 vCPU-minutes.", "A calculation may also rest on runs that weren't added for it."]}}